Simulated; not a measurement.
{"formula": "CaIn2As2", "space_group": "R-3m", "property": "surface energy and band edges", "of": {"face": "(1 0 -1 4)", "termination": "In, with As at 0.47 Å beneath it as cut"}, "method": {"name": "r²SCAN+rVV10 on a slab, with HSE06 for the band edges that are marked so", "program": "dft", "known_error": "In our tests on ten faces, ionisation energies were on average 0.4 eV off in HSE06 and 0.8 in r²SCAN, and up to 1.1 and 1.7 too low (MgO), and seven faces' affinities 0.3 and 0.4 eV off on average, and up to 0.9 and 1.2; the surface energy is untested."}, "notes": ["The cut breaks 4.8 Ca–As (3.01 Å) and 4.8 In–As (2.69 Å) bonds per nm², for the two new faces together.", "The slab is bare and stoichiometric. A learned potential (PET-OMat) chose its cut and starting positions, from which r²SCAN+rVV10 relaxed it, with its middle held. A reconstruction may have been missed."], "caution": "The crystal's structure or ground state is in some doubt; see the notes after the results.", "values": {"surface_energy_J_per_m2": 0.62, "ionisation_energy_eV": 3.49, "electron_affinity_eV": 3.19, "ionisation_energy_hse06_eV": 3.52, "electron_affinity_hse06_eV": 3.05, "gap_at_face_eV": 0.3, "tensile_surface_stress_averaged_over_directions_N_per_m": 0.2, "outer_atoms_move_out_from_slab_middle_A": {"In": -0.55}}, "structure": {"cell": {"a": 4.161, "c": 26.511}, "sites": [["Ca", "3a", 0, 0, 0], ["In", "6c", 0, 0, 0.4476], ["As", "6c", 0, 0, 0.265]], "relaxed_in": "r²SCAN+rVV10", "starting_structure": "a calculated one from the Alexandria database", "slab": {"atoms": 35, "thickness_A": 22.2, "surface_cell": {"a": 4.16, "b": 10.06, "gamma": 90.0}}}, "ground_state": {"method": "r²SCAN+rVV10", "program": "dft", "energy_above_hull_meV_per_atom": 0, "magnetic_order": "none"}, "notes_on_the_results": {"notes": ["The remaining notes are on the crystal's structure and ground state.", "In r²SCAN+rVV10, a gap as narrow as this crystal's is often half the real one, or less."]}, "run_times": {"this_property": ["The learned potential PET-OMat, first guess at the structure, which DFT may not use (5 atoms): 6 s on 4 vCPUs (AMD EPYC).", "The learned potential PET-OMat, screening and relaxations of candidate slabs, 3 runs (at most 128 atoms): from 20 s (1 face) to 2.8 min (12 faces) on 16 vCPUs, summing to 3.9 min.", "r²SCAN+rVV10 relaxation in a fixed cell, 9 runs (cell with vacuum): from 26 s (20 atoms, 36 k-points, 2 steps) to 74 s (60 atoms, 9 k-points, 5 steps) on 16 vCPUs (AMD EPYC), summing to 6.2 min.", "r²SCAN+rVV10 single point, 11 runs: from 9 s (10 atoms, 160 k-points) to 80 s (60 atoms, 16 k-points, cell with vacuum) on 16 vCPUs (AMD EPYC), summing to 6.0 min.", "r²SCAN+rVV10 single point, 5 runs: from 14 s (5 atoms, 231 k-points) to 59 s (5 atoms, 1,482 k-points) on 4 vCPUs (AMD EPYC), summing to 2.6 min.", "r²SCAN+rVV10 single point with band energies, 3 runs (cell with vacuum): from 44 s (30 atoms, 28 k-points, bands at 26 k-points) to 1.8 min (60 atoms, 16 k-points, bands at 17 k-points) on 16 vCPUs (AMD EPYC), summing to 3.5 min.", "r²SCAN+rVV10 single point with band energies, 2 runs (5 atoms, bands at 1 k-point): 5 s (121 k-points) and 6 s (196 k-points) on 4 vCPUs (AMD EPYC).", "HSE06 single point with band energies, 2 runs (5 atoms, 121 k-points, bands at 3 k-points): 20 to 21 s each on 16 vCPUs (AMD EPYC).", "HSE06 single point, 4 runs (cell with vacuum): from 45 s (20 atoms, 12 k-points) to 89 s (40 atoms, 4 k-points) on 16 vCPUs (AMD EPYC), summing to 4.7 min.", "Together these used 6.9 vCPU-hours.", "These runs were for 4 cuts of its faces together."]}}